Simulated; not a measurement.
{"formula": "CuSnF6", "space_group": "P-1", "property": "magnetic ordering temperature, exchange couplings and magnons", "method": {"name": "r²SCAN fit to collinear orders' energies, with a classical Monte Carlo", "program": "The DFT code and UppASD 6.0.2", "known_error": "On insulators in our tests, it came within a quarter of the measured ordering temperature for 8 of 17, and was mostly too high."}, "notes": ["The couplings are from the energies of collinear orders, with the relaxed crystal held. 20 runs were made, in cells of up to 32 atoms. The k-meshes have 24 to 60 points.", "The Curie–Weiss temperature is much rougher than an ordering temperature, and can have the wrong sign where couplings compete.", "With the same couplings, quantum spins S would have mean-field and Curie–Weiss temperatures (S + 1)/S times as large as these classical ones.", "The values leave out spin–orbit coupling.", "The remaining notes are on the crystal's structure and ground state.", "r²SCAN can choose the wrong magnetic order, or give one to a crystal that really has none."], "caution": "Some of these results are doubtful; see the notes after them.", "structure": {"cell": {"a": 5.023, "b": 5.081, "c": 5.404, "alpha": 63.18, "beta": 89.67, "gamma": 62.08}, "sites": [["Cu", "1a", 0, 0, 0], ["Sn", "1f", 0.5, 0, 0.5], ["F", "2i", 0.1212, 0.1247, 0.2484], ["F", "2i", 0.2434, 0.1371, 0.7518], ["F", "2i", 0.4057, 0.4703, 0.2645]], "relaxed_in": "r²SCAN", "starting_structure": "a measured one from the Crystallography Open Database"}, "values": {"neel_temperature_K": null}, "ground_state": {"method": "r²SCAN", "program": "dft", "energy_above_hull_meV_per_atom": 0, "magnetic_order": "antiferromagnetic"}, "notes_on_the_results": {"notes": ["This fit gave KCuF₃ five times its measured temperature, so with spins on Cu none of the figures below is given as a value.", "They are fitted to E = −Σ J e·e over pairs of unit vectors, so a positive J favours parallel spins. There are 7 couplings, out to 7.4 Å, which take in those of longer bonds. The fit misses the energies by 0.00 meV per spin, where those energies span 2.2 meV per spin. The spins are Cu 1.0 μB, by the orders' net moments.", "The chief couplings in meV, each with the first atom's number of such neighbours and how their spins lie: Cu–Cu −0.10 (2 at 5.02 Å, parallel), +0.17 (2 at 5.08 Å, opposed), +0.11 (2 at 5.21 Å, opposed), −0.51 (2 at 5.40 Å, opposed), +0.29 (2 at 5.50 Å, parallel), +0.27 (2 at 5.65 Å, parallel), −0.02 (2 at 7.36 Å, opposed).", "All of one atom's couplings add up to: Cu +1.43 meV. In such a sum each counts as positive where it favours this order. In the model, parallel spins lie 0.50 meV per spin above this order, with the structure held.", "Cooled in UppASD, the model ends in a spiral or canted state, 0.02 meV per spin below this order. That gain is 2.6% of the cooled state's energy. In that state the Cu–Cu pairs at 5.08 Å that are opposed in this order have a mean cosine of −0.19, and the Cu–Cu pairs at 5.50 Å that are parallel in this order have a mean cosine of +0.57.", "In a classical Monte Carlo (UppASD) the cooled state orders at 2.5 K, against 5.6 K in mean field. That state isn't the collinear order that was calculated. The Curie–Weiss temperature is +1.7 K.", "The remaining notes are on the crystal's structure and ground state.", "Without a U, the gap in r²SCAN of a compound with moments on an open d shell can be several times too narrow."]}, "run_times": {"this_property": ["r²SCAN single point, 20 runs (spin-polarised): from 6 s (16 atoms, 60 k-points) to 27 s (32 atoms, 24 k-points) on 16 vCPUs, summing to 4.4 min.", "UppASD, classical Heisenberg Monte Carlo temperature scan with the model's ground state (2 spins and 14 couplings per cell, supercells of some thousands of spins): 25 s on 16 vCPUs (Intel Xeon).", "Together these used 77 vCPU-minutes."]}}